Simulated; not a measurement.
{"formula": "Ta2O5", "space_group": "C2/c", "property": "a dopant's or impurity's charge states, levels and formation energy", "of": {"defect": "Li on Ta's site"}, "series": ["Guests on Ta's site in Ta2O5 (C2/c)", "Li on Ta's site in different crystals"], "results": {"r²SCAN": {"method": {"name": "r²SCAN supercell at one k-point, searched from several starting structures in PBEsol, corrected for its size, and set against HSE06's band edges, with the energies of the states that are stable or nearly so from a larger supercell of 168 atoms", "program": "VASP 6.6.1 for the supercells and the alignment of the band edges, and our DFT code for the host's permittivities, gap in HSE06 and competing phases, with our own scripts for the search, the relaxations and the size correction", "known_error": "As it's run here, against 16 measured levels of s and p elements on a site (12 in Si or Ge), this method was 0.09 eV off on average, or 7% of the gap (34% at worst), where guessing mid-gap is 31% off. That passed our mark. It gave no value for 2 more. The tests of the method as it's run here weren't blind: the calculation, and our rules for which values count, were refined after results on those cases had been seen, though nothing was fitted to them. Formation energies were checked only for 8 interstitial 3d metals in Si, and were 0.43 eV (16%) from measured ones on average, and mostly too low.", "formation_energies": "They are VASP's, all raised by 0.04 eV, which is our DFT code's difference from it on single points at a charge of −4, each with its own elements. That is because VASP's PAW files here are lighter."}, "values": {"host_band_gap_in_HSE06_eV": 4.74, "stable_charges": null, "transition_levels": [{"charges": "+2/+1", "above_valence_band_eV": 0.8, "below_conduction_band_eV": 3.94}, {"charges": "+1/0", "above_valence_band_eV": 1.4, "below_conduction_band_eV": 3.34}, {"charges": "0/-1", "above_valence_band_eV": 1.65, "below_conduction_band_eV": 3.1}, {"charges": "-1/-2", "above_valence_band_eV": null, "below_conduction_band_eV": null}, {"charges": "-2/-4", "above_valence_band_eV": null, "below_conduction_band_eV": null}], "formation_energy_with_fermi_level_at_valence_band_top_eV": {"+2": 3.94, "+1": 4.74, "0": 6.14, "-1": 7.79, "-2": null, "-3": 11.52, "-4": 13.16}, "formation_energy_with_fermi_level_in_mid_gap_eV": 3.68, "growth_for_these_energies": {"favours_the_defect": "most", "chemical_potentials_from_elements_at_0_K_eV": {"Li": -3.48, "Ta": -8.07}, "in_equilibrium_with": ["O₂ gas at 1000 K and 1 bar", "solid LiTa₃O₈ from the Materials Project"]}, "unpaired_electrons": {"+2": 2, "+1": 1, "0": 0, "-1": 1, "-2": 0, "-4": 0}}, "bader_charges": {"method": "Bader's partition of r²SCAN's density in our DFT code, on VASP's structures and spins, in units of e. They are usually much smaller than formal charges.", "by_the_cell's_charge": {"+2": {"guest": 0.9, "atom_that_it_replaces": 3.05, "nearest_neighbours": [{"element": "O", "count": 6, "mean_charge": -0.69, "in_the_perfect_crystal": -1.23}]}, "+1": {"guest": 0.9, "atom_that_it_replaces": 3.05, "nearest_neighbours": [{"element": "O", "count": 6, "mean_charge": -0.76, "in_the_perfect_crystal": -1.23}]}, "0": {"guest": 0.9, "atom_that_it_replaces": 3.05, "nearest_neighbours": [{"element": "O", "count": 4, "mean_charge": -0.81, "in_the_perfect_crystal": -1.24}]}, "−1": {"guest": 0.91, "atom_that_it_replaces": 3.05, "nearest_neighbours": [{"element": "O", "count": 6, "mean_charge": -0.93, "in_the_perfect_crystal": -1.23}]}, "−4": {"guest": 0.91, "atom_that_it_replaces": 3.05, "nearest_neighbours": [{"element": "O", "count": 5, "mean_charge": -1.15, "in_the_perfect_crystal": -1.22}]}}}, "second_code": {"method": "Our DFT code repeated the stable states in r²SCAN as single points on VASP's structures and spins, with its own PAW files and its own energies of the elements. It then searched each for a lower electronic state, with the spin free and the atoms held. The structures, the band edges, any change in a larger supercell and any hydrogen-like estimate are taken from the first calculation, so those aren't checked.", "levels_above_valence_band": {"(+2/+1)": {"VASP_eV": 0.8, "dft_eV": 0.79, "difference_as_percent_of_the_gap": -0.1}, "(+1/0)": {"VASP_eV": 1.4, "dft_eV": 1.48, "difference_as_percent_of_the_gap": 1.6}, "(0/−1)": {"VASP_eV": 1.65, "dft_eV": 1.64, "difference_as_percent_of_the_gap": 0.0}}, "formation_energy_from_the_elements_in_mid_gap": {"VASP_eV": 8.23, "dft_eV": 8.27, "difference_as_percent": 0.5}, "search_by_charge": {"+2": "It found no state more than 0.05 eV lower.", "+1": "It found no state more than 0.05 eV lower.", "0": "It found no state more than 0.05 eV lower.", "−1": "It found no state more than 0.05 eV lower.", "−4": "It found no state more than 0.05 eV lower."}}, "g0w0": {"method": "Our DFT code ran G₀W₀ from r²SCAN, without spin–orbit coupling, on the host's own cell, with a k-mesh of 3×3×3, and on the defect's closed shells, with the supercell's 70 sites and one k-point. A closed shell's quasiparticle gives the level with the atoms held, and our own code corrects that for the cell's size, taking its charge as a point. VASP's energy of the relaxation that follows is added where an electron leaves, and subtracted where one arrives. A level that takes several electrons at once is the mean of its steps. These levels weren't converged in the cell's size or checked against measurements, and a d or f level can depend strongly on the functional from which G₀W₀ starts.", "host's_gap_eV": 4.9, "levels": {"(+1/0)": {"r²SCAN's_level_as_percent_of_HSE06's_gap": 30, "as_percent_of_its_gap": 19, "steps": [{"from_charge": 0, "to_charge": 1, "G₀W₀'s_level_with_the_atoms_held_eV": 0.01, "change_in_a_larger_supercell_eV": -0.07}]}, "(0/−1)": {"r²SCAN's_level_as_percent_of_HSE06's_gap": 35, "G₀W₀'s_level_above_its_valence_band_eV": 1.97, "as_percent_of_its_gap": 40, "steps": [{"from_charge": 0, "to_charge": -1, "G₀W₀'s_level_with_the_atoms_held_eV": 4.91, "r²SCAN's_relaxation_energy_eV": 2.97, "change_in_a_larger_supercell_eV": 0.03}]}}}}, "HSE06": {"method": {"name": "HSE06 supercell at one k-point, with the atoms relaxed from where r²SCAN left them after a search in PBEsol, and from its own state with a further hole, and corrected for its size, with r²SCAN's changes of energy in a larger supercell of 168 atoms", "program": "Our DFT code, after the semilocal runs in VASP 6.6.1, with our own scripts for the search, the relaxations and the size correction", "known_error": "As it's run here, against 18 measured levels of s and p elements on a site (13 in Si or Ge), this method was 0.08 eV off on average, or 9% of the gap (36% at worst), and mostly too high, where guessing mid-gap is 32% off. That passed our mark. The tests of the method as it's run here weren't blind: the calculation, and our rules for which values count, were refined after results on those cases had been seen, though nothing was fitted to them."}, "values": {"host_band_gap_eV": 4.75, "stable_charges": null, "transition_levels": [{"charges": "+2/+1", "above_valence_band_eV": 0.74, "below_conduction_band_eV": 4.01}, {"charges": "+1/0", "above_valence_band_eV": 1.48, "below_conduction_band_eV": 3.27}, {"charges": "0/-1", "above_valence_band_eV": 1.8, "below_conduction_band_eV": 2.95}, {"charges": "-1/-4", "above_valence_band_eV": null, "below_conduction_band_eV": null}]}}, "DD-RSH-CAM": {"method": {"name": "DD-RSH-CAM supercell at one k-point, with the atoms relaxed from where r²SCAN left them after a search in PBEsol, and from its own state with a further hole, and corrected for its size, with r²SCAN's changes of energy in a larger supercell of 168 atoms", "program": "Our DFT code, after the semilocal runs in VASP 6.6.1, with our own scripts for the search, the relaxations and the size correction", "known_error": "As it's run here, against 16 measured levels of s and p elements on a site (13 in Si or Ge), this method was 0.10 eV off on average, or 10% of the gap (42% at worst), and mostly too high, where guessing mid-gap is 31% off. That passed our mark. It gave no value for 2 more. The tests of the method as it's run here weren't blind: the calculation, and our rules for which values count, were refined after results on those cases had been seen, though nothing was fitted to them."}, "values": {"host_band_gap_eV": 5.64, "stable_charges": null, "transition_levels": [{"charges": "+2/+1", "above_valence_band_eV": 1.61, "below_conduction_band_eV": 4.03}, {"charges": "+1/0", "above_valence_band_eV": 2.18, "below_conduction_band_eV": 3.46}, {"charges": "0/-1", "above_valence_band_eV": 2.34, "below_conduction_band_eV": 3.31}, {"charges": "-1/-4", "above_valence_band_eV": null, "below_conduction_band_eV": null}]}}}, "formation_energy_from_the_elements_in_mid_gap": {"about": "The guest comes from its element at 0 K, and any atom that it replaces returns to its own, so no compound limits their chemical potentials. The Fermi level is in the middle of HSE06's gap, and each method has its own lowest charge there. The elements have r²SCAN's structures and magnetic orders in each method, but for weak moments and moves worth under 0.05 eV, and any change that r²SCAN found in a larger supercell is added in each, unless the notes on HSE06 say otherwise. Unless it's noted otherwise, the r²SCAN and rev-vdW-DF2 values are VASP's, shifted by our DFT code's difference from it on single points in r²SCAN. The HSE06 value comes from the same code and supercells as its levels, with no dispersion forces. The rev-vdW-DF2 value comes from single points in VASP on r²SCAN's structures and spins, at each charge within 0.5 eV of the lowest in r²SCAN. HSE06's and rev-vdW-DF2's formation energies haven't been checked against measurements.", "r²SCAN": {"program": "VASP, shifted towards our DFT code", "charge": -4, "energy_eV": 8.27}, "HSE06": {"no_value": "It isn't settled in this method."}, "rev-vdW-DF2": {"program": "VASP, shifted towards our DFT code", "charge": -4, "energy_eV": 7.71}, "agreement": {"on_the_sign": "they agree", "spread_eV": 0.56, "spread_as_percent_of_the_mean_size": 7}}, "explaining_quantities": {"about": "These are for the first supercell, and the charges that came out stable, except those whose energy is only an estimate. Each functional relaxes from the last one's structure, and stops once it's predicted to gain under 8 meV more (16 in r²SCAN, after its first step), so distances may be a few hundredths of an Å off its own minimum, or still the last one's. One k-point can split bonds that should be equal, by as much as 6% for a soft centre in a narrow gap, and so a splitting of that size doesn't show a real distortion. A guest's move off its site may be false too. Orbitals are Kohn–Sham ones at the supercell's one k-point, which misses the band edges, and count from that functional's own valence-band top with no correction for the cell's charge, so they aren't transition levels. The nearest atoms needn't all be bonded.", "host_band_edges_on_r²SCAN's_structure_with_the_mean_potentials_aligned": {"r²SCAN": {"valence_band_top_eV": 0.0, "conduction_band_bottom_eV": 3.63}, "HSE06": {"valence_band_top_eV": -0.72, "conduction_band_bottom_eV": 4.02}}, "host_static_permittivity_in_r²SCAN_principal_values": [20.1, 29.1, 47.3], "r²SCAN": {"moments_and_shares": "within VASP's atomic spheres", "nearest_atoms_of_the_replaced_atom_Å": {"O": [1.84, 1.91, 1.99, 1.99, 2.13, 2.16]}, "by_charge": {"+2": {"is_settled": false, "nearest_atoms_Å": {"O": [1.85, 1.9, 2.02, 2.04, 2.14, 2.2]}, "guest_off_its_site_Å": 0.61, "largest_move_of_a_host_atom_Å": 1.84, "the_cell's_moment_μB": 2, "moment_on_the_guest_μB": -0.01, "highest_filled_orbital": {"eV": -0.04, "percent_on_the_guest": 0}, "lowest_empty_orbital": {"eV": 1.09, "percent_on_the_guest": 0}}, "+1": {"is_settled": false, "nearest_atoms_Å": {"O": [1.83, 1.93, 2.02, 2.1, 2.17, 2.18]}, "guest_off_its_site_Å": 0.66, "largest_move_of_a_host_atom_Å": 1.86, "the_cell's_moment_μB": 1, "moment_on_the_guest_μB": 0.0, "highest_filled_orbital": {"eV": -0.03, "percent_on_the_guest": 0}, "lowest_empty_orbital": {"eV": 1.51, "percent_on_the_guest": 0}}, "0": {"is_settled": false, "nearest_atoms_Å": {"O": [1.81, 1.89, 1.95, 1.96, 2.27, 2.56]}, "guest_off_its_site_Å": 0.7, "largest_move_of_a_host_atom_Å": 1.64, "the_cell's_moment_μB": 0, "highest_filled_orbital": {"eV": 0.22, "percent_on_the_guest": 1}, "lowest_empty_orbital": {"eV": 3.51, "percent_on_the_guest": 0}}, "-1": {"is_settled": false, "nearest_atoms_Å": {"O": [1.95, 2.01, 2.02, 2.02, 2.11, 2.15]}, "guest_off_its_site_Å": 0.38, "largest_move_of_a_host_atom_Å": 1.31, "the_cell's_moment_μB": 1, "moment_on_the_guest_μB": 0.0, "highest_filled_orbital": {"eV": 0.74, "percent_on_the_guest": 1}, "lowest_empty_orbital": {"eV": 2.26, "percent_on_the_guest": 0}}, "-4": {"is_settled": false, "nearest_atoms_Å": {"O": [1.92, 1.98, 2.0, 2.17, 2.29, 2.34]}, "guest_off_its_site_Å": 0.06, "largest_move_of_a_host_atom_Å": 0.25, "the_cell's_moment_μB": 0, "highest_filled_orbital": {"eV": 0.03, "percent_on_the_guest": 0}, "lowest_empty_orbital": {"eV": 3.72, "percent_on_the_guest": 0}}}}, "HSE06": {"moments_and_shares": "Hirshfeld's and Voronoi's, in our DFT code", "nearest_atoms_of_the_replaced_atom_Å": {"O": [1.83, 1.91, 1.98, 1.99, 2.12, 2.15]}, "by_charge": {"+2": {"is_settled": false, "nearest_atoms_Å": {"O": [1.86, 1.88, 2.02, 2.05, 2.13, 2.22]}, "guest_off_its_site_Å": 0.62, "largest_move_of_a_host_atom_Å": 1.84, "the_cell's_moment_μB": 2, "moment_on_the_guest_μB": 0.01, "highest_filled_orbital": {"eV": -0.06, "percent_on_the_guest": 0}, "lowest_empty_orbital": {"eV": 2.43, "percent_on_the_guest": 1}}, "+1": {"is_settled": false, "nearest_atoms_Å": {"O": [1.82, 1.92, 2.05, 2.11, 2.18, 2.19]}, "guest_off_its_site_Å": 0.69, "largest_move_of_a_host_atom_Å": 1.82, "the_cell's_moment_μB": 1, "moment_on_the_guest_μB": 0.01, "highest_filled_orbital": {"eV": -0.05, "percent_on_the_guest": 0}, "lowest_empty_orbital": {"eV": 3.22, "percent_on_the_guest": 1}}, "0": {"is_settled": false, "nearest_atoms_Å": {"O": [1.81, 1.89, 1.92, 2.0, 2.28, 2.55]}, "guest_off_its_site_Å": 0.69, "largest_move_of_a_host_atom_Å": 1.73, "the_cell's_moment_μB": 0, "highest_filled_orbital": {"eV": 0.35, "percent_on_the_guest": 1}, "lowest_empty_orbital": {"eV": 4.86, "percent_on_the_guest": 0}}, "-1": {"is_settled": false, "nearest_atoms_Å": {"O": [1.93, 2.0, 2.02, 2.03, 2.14, 2.16]}, "guest_off_its_site_Å": 0.39, "largest_move_of_a_host_atom_Å": 1.35, "the_cell's_moment_μB": 1, "moment_on_the_guest_μB": 0.01, "highest_filled_orbital": {"eV": 0.85, "percent_on_the_guest": 2}, "lowest_empty_orbital": {"eV": 4.0, "percent_on_the_guest": 1}}, "-4": {"is_settled": false, "nearest_atoms_Å": {"O": [1.91, 1.97, 2.0, 2.19, 2.29, 2.36]}, "guest_off_its_site_Å": 0.07, "largest_move_of_a_host_atom_Å": 0.25, "the_cell's_moment_μB": 0, "highest_filled_orbital": {"eV": 0.03, "percent_on_the_guest": 0}, "lowest_empty_orbital": {"eV": 4.86, "percent_on_the_guest": 0}}}}, "DD-RSH-CAM": {"moments_and_shares": "Hirshfeld's and Voronoi's, in our DFT code", "nearest_atoms_of_the_replaced_atom_Å": {"O": [1.82, 1.9, 1.98, 1.99, 2.12, 2.14]}, "by_charge": {"+2": {"is_settled": false, "nearest_atoms_Å": {"O": [1.86, 1.87, 2.04, 2.06, 2.12, 2.23]}, "guest_off_its_site_Å": 0.62, "largest_move_of_a_host_atom_Å": 1.85, "the_cell's_moment_μB": 2, "moment_on_the_guest_μB": 0.01, "highest_filled_orbital": {"eV": -0.06, "percent_on_the_guest": 0}, "lowest_empty_orbital": {"eV": 4.05, "percent_on_the_guest": 2}}, "+1": {"is_settled": false, "nearest_atoms_Å": {"O": [1.82, 1.91, 2.08, 2.12, 2.18, 2.2]}, "guest_off_its_site_Å": 0.7, "largest_move_of_a_host_atom_Å": 1.83, "the_cell's_moment_μB": 1, "moment_on_the_guest_μB": 0.0, "highest_filled_orbital": {"eV": -0.06, "percent_on_the_guest": 0}, "lowest_empty_orbital": {"eV": 4.74, "percent_on_the_guest": 1}}, "0": {"is_settled": false, "nearest_atoms_Å": {"O": [1.82, 1.89, 1.93, 2.0, 2.32, 2.55]}, "guest_off_its_site_Å": 0.7, "largest_move_of_a_host_atom_Å": 1.77, "the_cell's_moment_μB": 0, "highest_filled_orbital": {"eV": 0.32, "percent_on_the_guest": 1}, "lowest_empty_orbital": {"eV": 5.77, "percent_on_the_guest": 0}}, "-1": {"is_settled": false, "nearest_atoms_Å": {"O": [1.92, 1.99, 2.01, 2.05, 2.18, 2.19]}, "guest_off_its_site_Å": 0.4, "largest_move_of_a_host_atom_Å": 1.43, "the_cell's_moment_μB": 1, "moment_on_the_guest_μB": 0.01, "highest_filled_orbital": {"eV": 0.78, "percent_on_the_guest": 2}, "lowest_empty_orbital": {"eV": 5.43, "percent_on_the_guest": 1}}, "-4": {"is_settled": false, "nearest_atoms_Å": {"O": [1.9, 1.97, 2.0, 2.23, 2.3, 2.4]}, "guest_off_its_site_Å": 0.08, "largest_move_of_a_host_atom_Å": 0.25, "the_cell's_moment_μB": 0, "highest_filled_orbital": {"eV": -0.02, "percent_on_the_guest": 0}, "lowest_empty_orbital": {"eV": 5.76, "percent_on_the_guest": 0}}}}}, "structure": {"host": {"relaxed_in": "r²SCAN", "relaxed_by": "our DFT code", "cell": {"a": 12.823, "b": 4.867, "c": 5.535, "beta": 103.8}, "sites": [["Ta", "8f", 0.1403, 0.2463, 0.2657], ["O", "4e", 0, 0.1033, 0.25], ["O", "8f", 0.1103, 0.4453, 0.9752], ["O", "8f", 0.2049, 0.0705, 0.6276]], "starting_structure": "a calculated one from the Open Quantum Materials Database"}, "defect_in_r²SCAN": {"supercell_vectors_Å": [[6.411, -7.301, 0.028], [-7.755, -2.434, 5.341], [-5.068, -7.301, -5.397]], "the_16_nearest_atoms_from_the_guest_by_charge_Å": {"+2, not settled": [["O", 0.74, -1.3, -1.1], ["O", -0.03, -0.47, 1.84], ["O", 1.46, 1.33, 0.43], ["O", -1.98, 0.16, -0.49], ["O", -1.36, 1.39, -0.9], ["O", -0.44, 1.14, -1.83], ["Ta", 1.76, 0.38, 2.23], ["O", 2.47, -1.11, 1.12], ["O", -1.05, -2.9, 0.79], ["Ta", -1.05, -1.98, 2.42], ["Ta", 2.57, -2.11, -0.43], ["O", 3.03, -0.54, -1.53], ["O", -1.47, -1.31, -3.04], ["O", 2.04, 1.95, -2.36], ["Ta", 0.32, -2.01, -3.07], ["Ta", 2.44, 2.75, -0.36]], "+1, not settled": [["O", 0.69, -1.31, -1.07], ["O", -0.11, -0.41, 1.88], ["O", 1.39, 1.38, 0.48], ["O", -2.04, 0.17, -0.44], ["O", -1.42, 1.4, -0.85], ["O", -0.49, 1.17, -1.77], ["O", 2.38, -1.05, 1.18], ["Ta", 1.68, 0.43, 2.29], ["Ta", 2.4, -1.99, -0.41], ["O", -1.1, -2.86, 0.84], ["Ta", -1.13, -1.92, 2.47], ["Ta", 0.24, -1.93, -2.88], ["O", 3.13, -0.46, -1.48], ["O", -1.56, -1.26, -2.97], ["O", 1.97, 1.99, -2.3], ["Ta", 2.37, 2.8, -0.31]], "0, not settled": [["O", 0.87, -1.11, -1.14], ["O", 0.1, -0.3, 1.87], ["O", -1.12, 1.53, -0.45], ["O", -1.91, 0.3, -0.34], ["O", 1.66, 1.5, 0.43], ["O", -1.07, 2.18, 0.82], ["O", -0.92, -2.7, 0.8], ["O", 2.58, -0.92, 1.14], ["Ta", 1.88, 0.58, 2.23], ["Ta", -0.94, -1.79, 2.44], ["Ta", 2.57, -1.84, -0.47], ["Ta", 0.42, -1.77, -2.94], ["O", -1.36, -1.07, -3.02], ["O", 3.33, -0.33, -1.54], ["O", -2.73, -1.08, 2.29], ["O", 2.1, 2.08, -2.33]], "-1, not settled": [["O", -1.22, 0.22, -1.51], ["O", -0.91, 1.6, 0.8], ["O", 0.12, -0.8, 1.85], ["O", 1.72, 0.97, 0.42], ["O", 0.85, -1.6, -1.09], ["O", -2.01, -0.44, -0.61], ["Ta", 1.89, 0.07, 2.24], ["O", 2.61, -1.44, 1.18], ["Ta", -0.93, -2.27, 2.43], ["O", -0.93, -3.23, 0.82], ["Ta", 2.53, -2.33, -0.44], ["Ta", -0.87, 2.46, 2.32], ["O", 2.11, 1.58, -2.33], ["O", 0.7, 3.3, -1.02], ["Ta", 2.57, 2.46, -0.38], ["O", 0.93, 1.67, 3.02]], "-4, not settled": [["O", 0.02, 0.9, -1.69], ["O", -1.78, -0.85, -0.08], ["O", -0.63, 1.56, 1.09], ["O", 1.18, -1.64, -0.81], ["O", 0.42, -0.86, 2.08], ["O", 2.03, 0.95, 0.66], ["Ta", 2.15, 0.04, 2.45], ["Ta", -3.35, -0.07, -0.2], ["O", -1.05, -1.67, -2.81], ["O", -2.81, 1.5, -1.3], ["Ta", 0.64, 2.29, -2.56], ["Ta", 0.71, -2.36, -2.57], ["O", 2.93, -1.48, 1.42], ["O", 1.08, 3.33, -0.74], ["O", -0.62, -3.35, 1.11], ["Ta", -0.6, -2.36, 2.65]]}}}, "notes": {"on all the methods": ["Charges from +2 to −4 were calculated, in a supercell of 70 atoms whose images lie 9.7 Å apart. There, at one mean-value k-point, away from Γ, VASP relaxed 165 defect structures with PBEsol, and then, with r²SCAN, the best at each charge that the defect held. A relaxation stops, often at its first step in the second functional, once it is predicted to gain under 4 meV more in the first or 8 meV in the second (16 after its first step), and that gain is counted. One that runs out of steps may have up to 50 meV left. The size correction (after Kumagai and Oba) uses a static permittivity of 20 to 47 by axis. Of the structures in PBEsol, 64 began from random distortions, at charges of +2, +1, 0, −1, −3 and −4, and 16 of these came to no usable end. Where PBEsol left other forms near the best there, the lowest few were relaxed in r²SCAN too. Last, eight in PBEsol began from the best structure of a nearby charge. That stage, with its finds carried to nearby charges, lowered the first supercell's own state by 0.20 eV at 0 and 0.08 eV at −3. Since the first supercell's size can decide between close structures, three more of them, at charges of +1, −1 and −3, were relaxed in r²SCAN in a larger one too. No clearly lower state came of that.", "This Li has no valence electron left to give once the defect's charge is −4, so at 0 the further holes are on the host's atoms.", "Only the nearest neighbours are listed, so longer bonds may be left out.", "Every value leaves out spin–orbit coupling, which in r²SCAN narrows the host's gap by 0.03 eV (1%).", "The host was relaxed with its symmetry kept. On a coarser k-mesh that both codes took, VASP's gap with the supercell's PAW files differs from our DFT code's in HSE06 by −0.093 eV (−2.0%), and in DD-RSH-CAM by −0.162 eV (−2.9%). The conduction-band bottom is set by our DFT code's gap, so depths below it from VASP's cells would change by as much against VASP's own.", "DD-RSH-CAM's share of exact exchange comes from the electronic permittivity in r²SCAN, and wasn't made self-consistent. Fitted to the screening in the random-phase approximation on r²SCAN's bands, its inverse range is 1.43 Å⁻¹.", "The search can still miss a lower structure. In 91 settled defects of a random sample, twelve further random starting structures at each charge that they held lowered the least energy at some Fermi level by over 0.1 eV in 11, in r²SCAN's first supercell. The median of those falls was 0.4 eV (17% of the gap), and the largest 1.9 eV. Counting unstable charges too, 27 of 424 states fell by over 0.1 eV. This record's values include no such further random structures.", "At a charge of 0 and −3, the stage with random starts replaced the search's earlier state, for a gain of under 0.5 eV. That earlier state may not have gone on to any larger supercell or hybrid, where it could be the lower. ", "To scale any error here, 0.1 eV is 2.1% of this crystal's gap in HSE06. The tests and other runs of ours that the methods' notes cite mostly used earlier builds of the programs."], "on r²SCAN": ["Aligned by the mean electrostatic potential, HSE06's valence-band top lies 0.72 eV below r²SCAN's, and its conduction-band bottom 0.39 eV above r²SCAN's, whose gap is 3.63 eV with the supercell's settings. Unless it is said below, a deep level stays put while those edges move, so its depth changes by that edge's shift.", "With r²SCAN, VASP also relaxed the states that are stable or nearly so in a larger supercell, of 168 atoms whose images lie 12.8 Å apart, and corrected them likewise. That changed their energies by +0.21 eV at +2, +0.09 eV at +1, +0.02 eV at 0, +0.05 eV at −1, +0.09 eV at −2, +0.23 eV at −3, +0.21 eV at −3 with the hole trapped and +0.35 eV at −4. The results include those changes, while the structures and the relaxation that follows a capture are the first cell's. Any other charge takes the change of the nearest one that was repeated without a trapped carrier. Counting from the valence-band top, the first cell alone gave (+2/+1) at 0.91 eV; (+1/0) at 1.47 eV; (0/−1) at 1.62 eV; (−1/−4) at 1.69 eV. Not all of that is settled. A still larger cell might move (+2/+1), (−1/−4) and the formation energy by up to as much again, either way.", "At a charge of −4, it has 5 O at 1.92 to 2.29 Å, where Ta had 6 O at 1.84 to 2.15 Å (of which 1 O is now 2.34 Å away). At a charge of −1, with one unpaired electron and 68% of the atoms' spin on one O, it has 6 O at 1.95 to 2.15 Å, where Ta had 6 O at 1.84 to 2.15 Å, and lies 0.4 Å off the site, and one O atom has moved 1.3 Å off its site, and two O have formed a bond of 1.37 Å. At a charge of 0, it has 5 O at 1.81 to 2.27 Å, where Ta had 6 O at 1.84 to 2.15 Å (of which 1 O is now 2.56 Å away), and lies 0.7 Å off the site, and one O atom has moved 1.6 Å off its site, and two O have formed a bond of 1.42 Å. At a charge of +1, with one unpaired electron and 82% of the atoms' spin on two O, it has 6 O at 1.83 to 2.18 Å, where Ta had 6 O at 1.84 to 2.15 Å, and lies 0.7 Å off the site, and one O atom has moved 1.9 Å off its site, and two O have formed a bond of 1.33 Å. At a charge of +2, with two unpaired electrons and 76% of the atoms' spin on three O, it has 6 O at 1.85 to 2.20 Å, where Ta had 6 O at 1.84 to 2.15 Å, and lies 0.6 Å off the site, and one O atom has moved 1.8 Å off its site, and two O have formed a bond of 1.33 Å.", "At a charge of −2 it or the atoms near it can rearrange, but the best such structure that was found misses being stable by 0.47 eV where it comes nearest: it has 5 O at 1.87 to 2.28 Å, where Ta had 6 O at 1.84 to 2.15 Å (of which 1 O is now 2.41 Å away), and lies 0.3 Å off the site, and one O atom has moved 0.7 Å off its site, and two O have formed a bond of 1.49 Å.", "The following capture's numbers are only for information, and aren't settled, since the energy of one of its two charges isn't. At a charge of −1 the defect can capture an electron from the conduction-band bottom, which frees 2.48 eV. The atoms then move, by 12.0 amu^½ Å in mass-weighted distance, and give 1.76 eV to phonons, so the emission peaks at 0.72 eV. Of that relaxation, 0.32 eV is the correction for the cell's size, mostly for the ions' polarisation beyond it. The motion and its forces are only those within the cell. Any error in HSE06's gap passes into these energies. So this capture's relaxation probably includes a step from one well to another, which one pair of parabolas doesn't describe, and no phonon energy, Huang–Rhys factor, barrier or width is given. This capture is at the level (−1/−2), 2.26 eV above the valence-band top and 2.48 eV below the conduction-band bottom. That isn't among the levels above, since the state at a charge of −2 misses being stable by 0.47 eV where it comes nearest. In that state, it has 5 O at 1.87 to 2.28 Å, where Ta had 6 O at 1.84 to 2.15 Å (of which 1 O is now 2.41 Å away), and lies 0.3 Å off the site, and one O atom has moved 0.7 Å off its site, and two O have formed a bond of 1.49 Å.", "The closed shell at a charge of −2 came out unstable beside a stable open one, from whose structure it may not have been started. So a lower form or spin of it may have been missed, and its energy and levels aren't settled.", "These numbers aren't settled, and are only for information. The charges that came out stable are +2, +1, 0, −1 and −4. With the Fermi level at the valence-band top, the formation energy came out at 10.05 eV at a charge of −2. Counted from the valence-band top, the runs put the level (−1/−4) at 1.79 eV.", "O₂ is taken as no richer than at 1000 K and 1 bar, and all else is at 0 K. With the Fermi level less than 1.45 eV below the conduction-band bottom its energy is below zero, so it would form until it had pushed the Fermi level back.", "In such a compound of Ta, HSE06's gap may be too wide as well as too narrow, and the levels' depths err with it. The edges' error also passes into the formation energies of charged states, and of those with a shallow or localised carrier.", "The chemical potentials rest on energies at 0 K in r²SCAN, by our DFT code, of the elements, the host and any competing phases, each relaxed within its symmetry and searched for lower magnetic states in small cells. Those phases were picked from lists of known and predicted crystals by earlier calculations and learned potentials' estimates, so one may have been missed. Unmeasured cells that seem to be only the host with a little of the guest weren't counted.", "Between the charges +2 and +1 this Li's Bader charge changes by only 0.01 e, so the carriers that make that difference probably lie mostly on the host's atoms.", "Between the charges +1 and 0 this Li's Bader charge changes by only 0.01 e, so the carriers that make that difference probably lie mostly on the host's atoms.", "Between the charges 0 and −1 this Li's Bader charge changes by only 0.01 e, so the carriers that make that difference probably lie mostly on the host's atoms.", "Between the charges −1 and −4 this Li's Bader charge changes by only 0.01 e, so the carriers that make that difference probably lie mostly on the host's atoms."], "on HSE06": ["Our DFT code then relaxed the perfect cell and eleven of the defect's structures in HSE06, on the same lattice. The perfect cell's atoms moved by up to 0.04 Å, which gained 0.10 eV, and the defect's structures were given the same moves beforehand. The valence-band top and the gap of 4.75 eV are HSE06's by our DFT code for the crystal's own cell, whose atoms were relaxed likewise, but on a k-mesh and with its symmetry kept. That widened the gap by 0.01 eV.", "The study in r²SCAN has these doubts. The closed shell at a charge of −2 came out unstable beside a stable open one, from whose structure it may not have been started. So a lower form or spin of it may have been missed, and its energy and levels aren't settled. But for a further hole, the hybrid started only from its structures, so a level beside a charge of −2 isn't settled here either.", "At each structure's end our DFT code searched for a lower electronic state, with the net spin free. The atoms were held in that search, so it can miss a state that is lower only once they have moved. For the states that count it found none more than 0.03 eV lower.", "At a charge of 0 the defect was also relaxed from this hybrid's state at a charge of −1, with a further hole put on another O nearby, which gave no clearly lower state with that hole trapped.", "With r²SCAN, VASP also relaxed the states that are stable or nearly so in a larger supercell, of 168 atoms whose images lie 12.8 Å apart, and corrected them likewise. That changed their energies by +0.21 eV at +2, +0.09 eV at +1, +0.02 eV at 0, +0.05 eV at −1, +0.09 eV at −2, +0.23 eV at −3 and +0.35 eV at −4. HSE06 wasn't run in that cell, and its energies at those charges are given the same changes. A still larger cell might move a level by up to as much again, either way. Any other charge takes the change of the nearest one that was repeated without a trapped carrier. Where its own hole is spread and not trapped, that state takes the change of the one without it.", "As the Fermi level rises through the gap, the defect's charge seems to go from +2 to +1, then 0, then −1, then −4. (+2/+1) lies 0.74 eV above the valence-band top and 4.01 eV below the conduction-band bottom. (+1/0) lies 1.48 eV above the valence-band top and 3.27 eV below the conduction-band bottom. (0/−1) lies 1.80 eV above the valence-band top and 2.95 eV below the conduction-band bottom. (−1/−4) isn't settled, and came out 1.95 eV above the valence-band top and 2.80 eV below the conduction-band bottom. It takes more than one electron at once (negative U), and there the charge −2 lies 0.49 eV higher and −3 lies 0.24 eV higher.", "Counting from the valence-band top, the study from r²SCAN's energies, in HSE06's gap of 4.74 eV on r²SCAN's structure, has (+2/+1) at 0.80 eV; (+1/0) at 1.40 eV; (0/−1) at 1.64 eV; (−1/−4) at 1.79 eV. Not all of that study's levels are settled.", "At a charge of −4, it has 5 O at 1.91 to 2.29 Å, where Ta had 6 O at 1.83 to 2.15 Å (of which 1 O is now 2.36 Å away). At a charge of −1, with one unpaired electron and 93% of the atoms' spin on two O, it has 6 O at 1.93 to 2.16 Å, where Ta had 6 O at 1.83 to 2.15 Å, and lies 0.4 Å off the site, and one O atom has moved 1.4 Å off its site, and two O have formed a bond of 1.32 Å. At a charge of 0, it has 5 O at 1.81 to 2.28 Å, where Ta had 6 O at 1.83 to 2.15 Å (of which 1 O is now 2.55 Å away), and lies 0.7 Å off the site, and one O atom has moved 1.7 Å off its site, and two O have formed a bond of 1.37 Å. At a charge of +1, with one unpaired electron and 85% of the atoms' spin on two O, it has 6 O at 1.82 to 2.19 Å, where Ta had 6 O at 1.83 to 2.15 Å, and lies 0.7 Å off the site, and one O atom has moved 1.8 Å off its site, and two O have formed a bond of 1.28 Å. At a charge of +2, with two unpaired electrons and 82% of the atoms' spin on three O, it has 6 O at 1.86 to 2.22 Å, where Ta had 6 O at 1.83 to 2.15 Å, and lies 0.6 Å off the site, and one O atom has moved 1.8 Å off its site, and two O have formed a bond of 1.28 Å.", "At a charge of −2 it can rearrange, but the best such structure that was found misses being stable by 0.49 eV where it comes nearest: it has 5 O at 1.88 to 2.28 Å, where Ta had 6 O at 1.83 to 2.15 Å (of which 1 O is now 2.42 Å away), and lies 0.3 Å off the site, and one O atom has moved 0.7 Å off its site, and two O have formed a bond of 1.45 Å.", "The defect's own relaxation in HSE06 gained 0.09 eV at +2, 0.09 eV at +1, 0.08 eV at 0, 0.06 eV at −1, 0.05 eV at −2, 0.04 eV at −3 and 0.02 eV at −4.", "The following capture's numbers are only for information, and aren't settled, since one of its two states isn't counted as stable. At a charge of −2 the defect can capture a hole from the valence-band top, which frees 2.44 eV. The atoms then move, by 12.4 amu^½ Å in mass-weighted distance, and give 2.23 eV to phonons, so the emission peaks at 0.21 eV. Of that relaxation, 0.27 eV is the correction for the cell's size, mostly for the ions' polarisation beyond it. The motion and its forces are only those within the cell. Any error in HSE06's gap passes into these energies. So this capture's relaxation probably includes a step from one well to another, which one pair of parabolas doesn't describe, and no phonon energy, Huang–Rhys factor, barrier or width is given. This capture is at the level (−1/−2), 2.44 eV above the valence-band top and 2.31 eV below the conduction-band bottom. That isn't among the levels above, since the state at a charge of −2 misses being stable by 0.49 eV where it comes nearest. In that state, it has 5 O at 1.88 to 2.28 Å, where Ta had 6 O at 1.83 to 2.15 Å (of which 1 O is now 2.42 Å away), and lies 0.3 Å off the site, and one O atom has moved 0.7 Å off its site, and two O have formed a bond of 1.45 Å.", "In such a compound of Ta, HSE06's gap may be too wide as well as too narrow, and the levels' depths err with it.", "The search can miss holes that are trapped on separate anions, and the hybrid was given a further start for them only where its notes say so, on one choice of atoms. So a state with several holes may lie lower than any here, by some tenths of an eV or more, which would move or add levels on the valence band's side.", "A further hole began with its spin parallel to the others. "], "on DD-RSH-CAM": ["Our DFT code then relaxed the perfect cell and eleven of the defect's structures in DD-RSH-CAM, on the same lattice. The perfect cell's atoms moved by up to 0.07 Å, which gained 0.39 eV, and the defect's structures were given the same moves beforehand. The valence-band top and the gap of 5.64 eV are DD-RSH-CAM's by our DFT code for the crystal's own cell, whose atoms were relaxed likewise, but on a k-mesh and with its symmetry kept. That widened the gap by 0.02 eV. DD-RSH-CAM's share of exact exchange falls from 100% at short range to 19% at long range, which is the inverse of the crystal's electronic permittivity, and is half way between at 0.3 Å. Where a band edge is made of d levels whose shell isn't full, DD-RSH-CAM's gap can be far too wide: by 1 to 3 eV in the monoxides from MnO to NiO (Liu et al., 2020, J. Phys.: Condens. Matter 32, 015502). In our tests it is 0.7 eV too wide in TiO₂, whose shell is empty, and in LiCoO₂, whose cobalt has no moment, it is 6.5 eV where HSE06 gives 4.2.", "The study in r²SCAN has these doubts. The closed shell at a charge of −2 came out unstable beside a stable open one, from whose structure it may not have been started. So a lower form or spin of it may have been missed, and its energy and levels aren't settled. But for a further hole, the hybrid started only from its structures, so a level beside a charge of −2 isn't settled here either.", "At each structure's end our DFT code searched for a lower electronic state, with the net spin free. The atoms were held in that search, so it can miss a state that is lower only once they have moved. For the states that count it found none more than 0.03 eV lower.", "At a charge of 0 the defect was also relaxed from this hybrid's state at a charge of −1, with a further hole put on another O nearby, which gave no clearly lower state with that hole trapped.", "With r²SCAN, VASP also relaxed the states that are stable or nearly so in a larger supercell, of 168 atoms whose images lie 12.8 Å apart, and corrected them likewise. That changed their energies by +0.21 eV at +2, +0.09 eV at +1, +0.02 eV at 0, +0.05 eV at −1, +0.09 eV at −2, +0.23 eV at −3 and +0.35 eV at −4. DD-RSH-CAM wasn't run in that cell, and its energies at those charges are given the same changes. A still larger cell might move a level by up to as much again, either way. Any other charge takes the change of the nearest one that was repeated without a trapped carrier. Where its own hole is spread and not trapped, that state takes the change of the one without it.", "As the Fermi level rises through the gap, the defect's charge seems to go from +2 to +1, then 0, then −1, then −4. (+2/+1) lies 1.61 eV above the valence-band top and 4.03 eV below the conduction-band bottom. (+1/0) lies 2.18 eV above the valence-band top and 3.46 eV below the conduction-band bottom. (0/−1) lies 2.34 eV above the valence-band top and 3.31 eV below the conduction-band bottom. (−1/−4) isn't settled, and came out 2.66 eV above the valence-band top and 2.98 eV below the conduction-band bottom. It takes more than one electron at once (negative U), and there the charge −2 lies 0.63 eV higher and −3 lies 0.06 eV higher.", "Counting from the valence-band top, the study from r²SCAN's energies, in HSE06's gap of 4.7 eV, has (+2/+1) at 0.80 eV; (+1/0) at 1.40 eV; (0/−1) at 1.64 eV; (−1/−4) at 1.79 eV. That puts (+2/+1) 3.94 eV, (+1/0) 3.34 eV, (0/−1) 3.10 eV and (−1/−4) 2.95 eV below HSE06's conduction-band bottom. Not all of that study's levels are settled.", "At a charge of −4, it has 5 O at 1.90 to 2.30 Å, where Ta had 6 O at 1.82 to 2.14 Å (of which 1 O is now 2.40 Å away). At a charge of −1, with one unpaired electron and 69% of the atoms' spin on one O, it has 6 O at 1.92 to 2.19 Å, where Ta had 6 O at 1.82 to 2.14 Å, and lies 0.4 Å off the site, and one O atom has moved 1.4 Å off its site, and two O have formed a bond of 1.30 Å. At a charge of 0, it has 5 O at 1.82 to 2.32 Å, where Ta had 6 O at 1.82 to 2.14 Å (of which 1 O is now 2.55 Å away), and lies 0.7 Å off the site, and one O atom has moved 1.8 Å off its site, and two O have formed a bond of 1.35 Å. At a charge of +1, with one unpaired electron and 89% of the atoms' spin on two O, it has 6 O at 1.82 to 2.20 Å, where Ta had 6 O at 1.82 to 2.14 Å, and lies 0.7 Å off the site, and one O atom has moved 1.8 Å off its site, and two O have formed a bond of 1.26 Å. At a charge of +2, with two unpaired electrons and 87% of the atoms' spin on three O, it has 6 O at 1.86 to 2.23 Å, where Ta had 6 O at 1.82 to 2.14 Å, and lies 0.6 Å off the site, and one O atom has moved 1.8 Å off its site, and two O have formed a bond of 1.26 Å.", "At a charge of −2 it can rearrange, but the best such structure that was found misses being stable by 0.63 eV where it comes nearest: it has 5 O at 1.88 to 2.30 Å, where Ta had 6 O at 1.82 to 2.14 Å (of which 1 O is now 2.43 Å away), and lies 0.3 Å off the site, and one O atom has moved 0.7 Å off its site, and two O have formed a bond of 1.44 Å.", "The defect's own relaxation in DD-RSH-CAM gained 0.18 eV at +2, 0.18 eV at +1, 0.15 eV at 0, 0.11 eV at −1, 0.08 eV at −2, 0.09 eV at −3 and 0.06 eV at −4.", "The following capture's numbers are only for information, and aren't settled, since one of its two states isn't counted as stable. At a charge of −3 the defect can capture an electron from the conduction-band bottom, which frees 3.04 eV. The atoms then move, by 4.3 amu^½ Å in mass-weighted distance, and give 2.21 eV to phonons, so the emission peaks at 0.83 eV. Of that relaxation, 0.40 eV is the correction for the cell's size, mostly for the ions' polarisation beyond it. The motion and its forces are only those within the cell. By the forces that set off that motion, the phonons' mean energy is 60 meV, and so the Huang–Rhys factor is 37. That makes the band 0.86 eV wide at half its height in the cold, and 0.95 eV at 300 K. The two states' parabolas cross 0.08 eV up, which is the classical barrier to capture without light. Any error in DD-RSH-CAM's gap passes into these energies. This capture is at the level (−3/−4), 2.61 eV above the valence-band top and 3.04 eV below the conduction-band bottom. That isn't among the levels above, since the state at a charge of −3 misses being stable by 0.06 eV where it comes nearest. In that state, with one unpaired electron and 86% of the atoms' spin on one O, it has 5 O at 1.94 to 2.25 Å, where Ta had 6 O at 1.82 to 2.14 Å (of which 1 O is now 2.39 Å away).", "The charge 0 is stable by only 0.08 eV, which is within this method's error, so it may not be stable at all.", "The search can miss holes that are trapped on separate anions, and the hybrid was given a further start for them only where its notes say so, on one choice of atoms. So a state with several holes may lie lower than any here, by some tenths of an eV or more, which would move or add levels on the valence band's side.", "A further hole began with its spin parallel to the others. "]}, "run_times": ["HSE06 single point, with a search for lower states, in our DFT code, 2 runs (70 atoms): 459 to 1,267 s each on 8 vCPUs (AMD EPYC, Intel Xeon).", "HSE06 relaxation, with a search for lower states, in our DFT code, 12 runs (70 atoms): 289 to 4,394 s each on 8 vCPUs (AMD EPYC, Intel Xeon).", "HSE06 band edges of the host in our DFT code (14 atoms): 24 s on 16 vCPUs (AMD EPYC).", "HSE06 relaxation of the host's own cell in our DFT code (14 atoms): 191 s on 8 vCPUs (Intel Xeon).", "HSE06 band edges of the host in our DFT code (14 atoms): 157 s on 8 vCPUs (Intel Xeon).", "DD-RSH-CAM single point, with a search for lower states, in our DFT code, 2 runs (70 atoms): 434 to 682 s each on 8 vCPUs (AMD EPYC, Intel Xeon).", "DD-RSH-CAM relaxation, with a search for lower states, in our DFT code, 12 runs (70 atoms): 520 to 9,397 s each on 8 vCPUs (AMD EPYC, Intel Xeon).", "DD-RSH-CAM band edges of the host in our DFT code (14 atoms): 86 s on 16 vCPUs (AMD EPYC).", "DD-RSH-CAM relaxation of the host's own cell in our DFT code (14 atoms): 487 s on 8 vCPUs (Intel Xeon).", "DD-RSH-CAM band edges of the host in our DFT code (14 atoms): 159 s on 8 vCPUs (AMD EPYC).", "HSE06 single point of a reference in our DFT code, 2 runs (1 atoms): 10 to 27 s each on 8 vCPUs (AMD EPYC).", "r²SCAN single point, with a search for lower states, in our DFT code, 6 runs (70 atoms): 101 to 732 s each on 8 vCPUs (Intel Xeon).", "r²SCAN single point of a reference in our DFT code, 2 runs (1 atoms): 3 to 4 s each on 8 vCPUs (AMD EPYC).", "G₀W₀ of the host in our DFT code (14 atoms): 18 s on 16 vCPUs (AMD EPYC).", "G₀W₀ of a doped supercell in our DFT code (70 atoms): 161 s on 16 vCPUs (Intel Xeon)."]}